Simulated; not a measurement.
{"material": "amorphous SiO₂/largely crystalline HfO₂ with an oxide layer of 75% Ta and 25% Nb", "family": "dipole layers between amorphous silica and largely crystalline hafnia", "design": {"dopant": "Ta", "codopant": "Nb", "share": 25}, "added_cations_1e14_per_cm2": {"Nb": 1.81, "Ta": 5.44}, "method": "Learned potentials made this structure. NEP89 quenched the two films, and PET-MAD relaxed them, and then, with every mass set to 25 u, melted the middle of the stack at 5000 K, held it at 3200 K for 4.5 ps, cooled it to 1400 K in 9 ps and then to 100 K, and relaxed it. r²SCAN at 500 eV (PAW, Γ point, dipole correction) then relaxed it for up to 12 steps, towards 0.12 eV/Å. Atoms tagged 0 stayed where the potentials put them, and those tagged 2 moved as one body. The undoped stacks' and crystalline oxides' values were calculated beforehand in the DFT code, with the same PAW files. A threshold shift is the vacuum step of a blank, which is the same stack with a layer of HfO₂, less this stack's.", "check_against_measurements": "This method missed its check: for six elements, differences between mean shifts were 0.32 V off, where 0.25 was allowed and predicting no change gives 0.44. That supports a large change's direction, and not its size. The other quantities are unchecked. No measured shift was compared for Nb.", "limits": "There is no silicon channel, gate metal or fixed charge, and the layer was put at the interface by hand. The potentials have no explicit long-range electrostatics. PET-MAD's energies favour large dipoles more than r²SCAN's do, so it probably exaggerates differences between layers. The slab's free faces can set its gap. The melt's height is fixed by an assumed volume for each oxide, which the added thickness mostly repeats.", "note": "This is one small glass. Its step scatters from glass to glass by 0.6 to 1.2 V, depending on the layer, so only the mean of many is a prediction. A state's shares are as the DFT code divides it among the atoms, and another division would give other shares.", "zero_of_the_shifts": "The blank only adds HfO₂ to HfO₂, which should shift nothing, yet its vacuum step lies 0.26 ± 0.05 V from that of the stack with no layer, for an unknown cause. So the zero of these shifts is unsure by about that much, and those from the blank were mostly more negative than the measured ones. This layer's mean shift is negative from the blank and positive from the stack with no layer, so the calculation doesn't show which way it moves a threshold.", "threshold_shift_of_all_cells_V": {"mean": -0.196, "standard_error": 0.076, "cells": 127, "mean_from_the_stack_with_no_layer": 0.067}, "r2SCAN": {"vacuum_step_hafnia_less_silica_eV": -0.616, "slab_gap_eV": 3.532, "highest_filled_state_shares": {"O": 0.97, "Si": 0.0, "Hf": 0.02, "Ta": 0.01, "Nb": 0.01}, "lowest_empty_state_shares": {"O": 0.33, "Si": 0.0, "Hf": 0.06, "Ta": 0.07, "Nb": 0.55}, "threshold_shift_V": -0.614, "largest_force_left_eV_per_angstrom": 0.088, "dopants": {"Nb": {"effective_coordination_number": 5.05, "oxygen_bond_angstrom": 1.95, "share_of_its_oxygens_on_Si": 0.0, "share_of_its_oxygens_on_Hf": 0.73}, "Ta": {"effective_coordination_number": 4.84, "oxygen_bond_angstrom": 1.928, "share_of_its_oxygens_on_Si": 0.04, "share_of_its_oxygens_on_Hf": 0.68}}, "Si_O_Si_bridges": 47, "oxygens_on_one_Si": 2, "O_O_bonds": 0}, "structure_from_the_learned_potentials": {"cell_angstrom": [10.5, 10.5, 30.0], "elements": "O Si O O Si Si O O O O O Si O Si O Si O O Si O O O O Si Si O Si O Si O Si O O O Si Si O O Si O O O Si O Si O Si Si Si O O O Si Si O O O Si O O O O O O O Si O O O O O O O O O Hf Hf O O O O O O O O Hf O O O O O O O Hf O O O O O O Hf Hf O O O O Hf O Hf Hf O O O Hf Hf O O O O Hf O O O Hf O Hf O O O Hf Hf Hf O Hf O Hf O Hf Hf Hf Hf O O Hf O O O O Ta O Ta O Ta Ta O O Nb O O Nb O O O O O O Ta O O Ta O O", "tags": "1000001100100110001011011011110010101011100100010011000011100010000010102122111222221221122212122111122111111221111212211121222222222211112211111111111111111111111111111111", "positions_angstrom": [[8.441, 9.464, 9.714], [5.124, 1.172, 6.308], [5.323, 3.706, 8.646], [8.865, 1.651, 6.011], [7.66, 2.62, 6.53], [10.136, 1.412, 6.981], [7.757, 1.541, 12.397], [3.732, 0.431, 10.485], [8.237, 4.099, 6.278], [4.528, 6.225, 8.652], [0.227, 8.602, 12.281], [8.641, 9.618, 8.138], [7.549, 8.554, 5.286], [3.488, 0.976, 12.004], [2.952, 2.49, 12.044], [0.167, 6.698, 8.672], [8.772, 8.165, 7.436], [3.753, 8.69, 9.113], [2.847, 10.0, 9.505], [9.89, 0.076, 7.86], [9.882, 6.048, 12.645], [5.011, 1.018, 12.631], [0.75, 8.021, 7.876], [9.813, 7.372, 11.703], [0.935, 10.015, 11.857], [2.434, 0.303, 8.172], [7.34, 8.712, 10.662], [8.232, 7.766, 11.623], [2.419, 3.753, 11.162], [3.255, 4.306, 9.929], [5.025, 7.752, 8.697], [9.002, 6.321, 5.468], [6.186, 1.778, 10.36], [10.246, 2.674, 8.01], [9.294, 1.973, 12.121], [6.013, 2.256, 8.843], [10.335, 0.715, 12.105], [3.163, 4.462, 7.249], [0.098, 2.635, 9.567], [0.912, 4.372, 11.423], [6.597, 9.854, 11.503], [3.552, 1.296, 5.928], [1.809, 5.321, 6.946], [10.27, 9.869, 15.158], [9.44, 5.14, 6.496], [1.423, 5.681, 8.5], [2.34, 0.419, 6.562], [0.174, 4.632, 12.848], [8.935, 7.883, 5.828], [7.305, 10.165, 7.414], [1.435, 9.753, 10.311], [9.719, 3.297, 12.965], [4.047, 4.688, 8.641], [1.264, 8.144, 6.327], [5.156, 1.198, 7.946], [0.493, 4.634, 6.226], [6.242, 7.914, 9.776], [6.387, 0.937, 11.74], [1.575, 2.537, 9.986], [9.471, 5.82, 7.974], [0.996, 1.225, 6.156], [10.416, 8.448, 5.423], [1.214, 4.782, 14.098], [2.024, 6.709, 6.08], [6.22, 2.295, 5.818], [6.49, 9.203, 6.365], [7.465, 2.416, 8.134], [5.609, 8.139, 7.221], [10.313, 7.035, 10.189], [2.268, 9.375, 6.04], [9.346, 2.467, 10.511], [5.518, 10.246, 5.631], [4.408, 5.014, 24.664], [2.445, 1.144, 17.467], [6.892, 10.263, 22.896], [8.367, 3.263, 24.283], [9.332, 6.789, 20.64], [5.58, 8.263, 20.946], [1.556, 9.037, 17.196], [1.642, 3.26, 22.897], [4.41, 8.512, 24.66], [6.889, 3.264, 22.9], [9.615, 3.272, 22.696], [4.41, 1.513, 24.661], [2.051, 6.481, 17.736], [5.777, 5.014, 23.19], [4.368, 10.265, 22.703], [2.627, 2.117, 20.038], [8.858, 1.709, 15.036], [1.642, 6.76, 22.899], [1.968, 1.508, 24.711], [9.662, 1.515, 24.649], [3.92, 3.444, 14.555], [0.529, 5.01, 23.182], [7.449, 6.969, 18.941], [7.222, 8.514, 24.712], [1.967, 5.008, 24.712], [7.596, 4.841, 17.222], [10.315, 1.624, 20.942], [10.428, 0.874, 17.167], [1.287, 8.223, 18.979], [0.532, 8.509, 23.18], [4.364, 6.765, 22.705], [1.796, 1.733, 15.085], [3.007, 7.964, 19.778], [0.009, 3.314, 19.016], [5.174, 10.185, 16.4], [10.143, 6.988, 18.816], [6.696, 4.9, 19.252], [0.532, 1.509, 23.179], [7.223, 1.512, 24.71], [0.328, 8.353, 21.013], [7.855, 3.015, 19.716], [6.788, 8.841, 19.561], [4.092, 3.262, 20.6], [1.968, 8.511, 24.711], [5.351, 3.35, 18.92], [6.891, 6.763, 22.901], [1.645, 10.26, 22.894], [1.1, 5.321, 16.138], [8.623, 9.103, 17.512], [4.919, 1.67, 16.509], [9.661, 5.015, 24.656], [6.482, 1.597, 19.144], [9.662, 8.511, 24.652], [8.368, 6.761, 24.284], [4.362, 3.268, 22.706], [9.615, 6.764, 22.695], [7.22, 5.013, 24.714], [3.113, 3.259, 24.29], [8.369, 10.261, 24.281], [5.78, 1.512, 23.189], [9.618, 10.264, 22.695], [3.115, 10.259, 24.287], [8.314, 8.513, 20.876], [1.108, 1.609, 18.917], [0.646, 10.188, 19.391], [4.109, 6.598, 20.661], [3.114, 6.759, 24.29], [5.78, 8.513, 23.189], [9.594, 10.134, 20.668], [5.639, 5.033, 21.034], [0.138, 5.042, 21.084], [8.721, 7.153, 17.231], [7.377, 7.089, 15.67], [2.509, 3.929, 16.942], [5.755, 10.242, 18.378], [4.933, 6.15, 18.795], [8.845, 0.117, 16.197], [2.892, 6.269, 15.335], [3.194, 2.423, 16.113], [3.049, 4.966, 20.661], [9.544, 3.511, 20.577], [8.52, 3.146, 16.184], [7.863, 1.781, 17.373], [3.321, 10.122, 15.47], [3.87, 6.585, 17.241], [10.201, 6.659, 16.078], [5.393, 5.822, 13.852], [1.483, 10.446, 15.984], [5.014, 5.227, 16.423], [7.847, 0.188, 19.84], [10.183, 3.878, 16.362], [7.006, 10.168, 15.649], [3.142, 4.986, 12.199], [2.322, 10.476, 12.627], [6.534, 5.499, 15.38], [4.613, 8.184, 16.874], [7.516, 4.024, 14.771], [3.618, 5.129, 13.949], [8.254, 5.114, 20.588], [5.58, 1.694, 20.946]]}, "structure_after_r2SCAN": {"cell_angstrom": [10.5, 10.5, 30.0], "elements": "O Si O O Si Si O O O O O Si O Si O Si O O Si O O O O Si Si O Si O Si O Si O O O Si Si O O Si O O O Si O Si O Si Si Si O O O Si Si O O O Si O O O O O O O Si O O O O O O O O O Hf Hf O O O O O O O O Hf O O O O O O O Hf O O O O O O Hf Hf O O O O Hf O Hf Hf O O O Hf Hf O O O O Hf O O O Hf O Hf O O O Hf Hf Hf O Hf O Hf O Hf Hf Hf Hf O O Hf O O O O Ta O Ta O Ta Ta O O Nb O O Nb O O O O O O Ta O O Ta O O", "tags": "1000001100100110001011011011110010101011100100010011000011100010000010102122111222221221122212122111122111111221111212211121222222222211112211111111111111111111111111111111", "positions_angstrom": [[8.432, 9.464, 9.713], [5.124, 1.172, 6.308], [5.323, 3.706, 8.646], [8.865, 1.651, 6.011], [7.66, 2.62, 6.53], [10.136, 1.412, 6.981], [7.746, 1.425, 12.365], [3.734, 0.409, 10.471], [8.237, 4.099, 6.278], [4.528, 6.225, 8.652], [0.247, 8.542, 12.289], [8.641, 9.618, 8.138], [7.549, 8.554, 5.286], [3.476, 0.934, 11.991], [2.896, 2.424, 11.996], [0.167, 6.698, 8.672], [8.772, 8.165, 7.436], [3.753, 8.69, 9.113], [2.84, 9.987, 9.499], [9.89, 0.076, 7.86], [9.853, 5.984, 12.606], [4.993, 1.0, 12.618], [0.75, 8.021, 7.876], [9.803, 7.335, 11.705], [0.95, 9.959, 11.862], [2.434, 0.303, 8.172], [7.334, 8.692, 10.65], [8.231, 7.758, 11.617], [2.389, 3.728, 11.15], [3.286, 4.378, 9.989], [5.025, 7.752, 8.697], [9.002, 6.321, 5.468], [6.178, 1.766, 10.354], [10.246, 2.674, 8.01], [9.268, 1.872, 12.088], [6.013, 2.256, 8.843], [10.344, 0.647, 12.121], [3.163, 4.462, 7.249], [0.127, 2.651, 9.566], [0.814, 4.234, 11.398], [6.528, 9.807, 11.464], [3.552, 1.296, 5.928], [1.809, 5.321, 6.946], [9.78, 9.548, 15.432], [9.44, 5.14, 6.496], [1.423, 5.681, 8.5], [2.34, 0.419, 6.562], [0.057, 4.526, 12.823], [8.935, 7.883, 5.828], [7.305, 10.165, 7.414], [1.432, 9.728, 10.305], [9.579, 3.215, 12.946], [4.047, 4.688, 8.641], [1.264, 8.144, 6.327], [5.156, 1.198, 7.946], [0.493, 4.634, 6.226], [6.26, 7.88, 9.752], [6.354, 0.891, 11.719], [1.636, 2.575, 9.879], [9.471, 5.82, 7.974], [0.996, 1.225, 6.156], [10.416, 8.448, 5.423], [0.994, 4.599, 14.155], [2.024, 6.709, 6.08], [6.22, 2.295, 5.818], [6.49, 9.203, 6.365], [7.465, 2.416, 8.134], [5.609, 8.139, 7.221], [10.305, 7.018, 10.186], [2.268, 9.375, 6.04], [9.38, 2.344, 10.48], [5.518, 10.246, 5.631], [3.97, 4.63, 24.914], [1.963, 0.875, 17.706], [6.454, 9.879, 23.146], [7.929, 2.879, 24.533], [8.951, 6.406, 20.886], [5.17, 7.878, 21.188], [1.143, 8.719, 17.425], [1.204, 2.876, 23.148], [3.972, 8.128, 24.911], [6.451, 2.88, 23.151], [9.176, 2.888, 22.946], [3.972, 1.129, 24.911], [1.608, 6.112, 17.897], [5.339, 4.63, 23.441], [3.929, 9.881, 22.954], [2.182, 1.75, 20.311], [8.431, 1.374, 15.264], [1.204, 6.376, 23.15], [1.53, 1.124, 24.961], [9.224, 1.131, 24.9], [3.496, 3.071, 14.703], [0.091, 4.626, 23.433], [7.021, 6.606, 19.13], [6.784, 8.13, 24.962], [1.529, 4.624, 24.963], [7.218, 4.419, 17.492], [9.87, 1.244, 21.185], [9.977, 0.548, 17.417], [0.88, 7.869, 19.191], [0.094, 8.125, 23.43], [3.926, 6.381, 22.955], [1.299, 1.398, 15.283], [2.636, 7.535, 19.886], [-0.466, 2.937, 19.246], [4.7, 9.861, 16.672], [9.74, 6.64, 19.047], [6.271, 4.522, 19.485], [0.094, 1.125, 23.43], [6.785, 1.128, 24.961], [-0.069, 7.97, 21.255], [7.402, 2.636, 19.99], [6.37, 8.461, 19.797], [3.66, 2.895, 20.854], [1.53, 8.127, 24.961], [4.913, 2.977, 19.181], [6.453, 6.379, 23.151], [1.207, 9.877, 23.145], [0.738, 5.028, 16.268], [8.181, 8.774, 17.768], [4.485, 1.352, 16.815], [9.223, 4.632, 24.907], [6.038, 1.222, 19.407], [9.224, 8.128, 24.902], [7.93, 6.377, 24.534], [3.924, 2.884, 22.956], [9.177, 6.38, 22.946], [6.782, 4.629, 24.964], [2.675, 2.875, 24.54], [7.93, 9.878, 24.531], [5.341, 1.128, 23.439], [9.18, 9.88, 22.946], [2.676, 9.875, 24.537], [7.903, 8.116, 21.097], [0.662, 1.249, 19.19], [0.209, 9.814, 19.632], [3.706, 6.216, 20.903], [2.676, 6.375, 24.54], [5.342, 8.13, 23.439], [9.159, 9.75, 20.916], [5.22, 4.663, 21.282], [-0.292, 4.657, 21.33], [8.337, 6.833, 17.472], [6.968, 6.734, 15.959], [2.134, 3.6, 17.058], [5.315, 9.876, 18.636], [4.533, 5.763, 19.042], [8.326, -0.195, 16.453], [2.594, 5.937, 15.556], [2.758, 2.046, 16.286], [2.625, 4.601, 20.909], [9.097, 3.132, 20.83], [8.186, 2.812, 16.434], [7.466, 1.407, 17.606], [2.877, 9.921, 15.741], [3.461, 6.229, 17.498], [9.806, 6.327, 16.282], [5.072, 5.436, 14.116], [0.962, 10.163, 16.256], [4.64, 4.868, 16.697], [7.41, -0.187, 20.105], [9.858, 3.561, 16.502], [6.526, 9.832, 15.878], [2.958, 4.871, 12.333], [2.338, 10.413, 12.62], [6.167, 5.124, 15.666], [4.188, 7.832, 17.124], [7.215, 3.7, 15.023], [3.28, 4.795, 14.139], [7.839, 4.758, 20.797], [5.143, 1.312, 21.198]]}, "run_times": ["melt and quench of 2 cells with the learned potential PET-MAD, 64 runs (172 atoms): 3,466 to 6,627 s each on 4 vCPUs (AMD EPYC, Intel Xeon).", "r²SCAN relaxation, 128 runs (172 atoms): 137 to 808 s each on 16 vCPUs (AMD EPYC, Intel Xeon).", "HSE06 single point, 4 runs (172 atoms): 474 to 618 s each on 16 vCPUs (AMD EPYC)."]}